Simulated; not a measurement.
{"formula": "BaNdGaO4", "space_group": "P2_12_12_1", "property": "band gap under pressure", "method": {"name": "r²SCAN, from cells of slightly less and more volume with the shape and atoms relaxed, at 0 K", "program": "our DFT code", "known_error": "In our tests of r²SCAN on nine mostly stiff crystals without moments, the gap's dE/d ln V was on average 1.0 eV from the measured one and its dE/dP 7 meV per GPa, though a soft crystal's error per GPa can be many times that; none of those tests used our PAW files with 4f in the core."}, "notes": ["The remaining notes are on the crystal's structure and ground state.", "Nd is calculated as trivalent, with its 4f electrons held in the core, so their moment and levels are left out. Its PAW file is pslibrary's, regenerated with an added f projector that was set by agreement with VASP.", "The gap in r²SCAN is usually too narrow, but the 4f levels that are left out, above all Pr's and Tb's, can really lie inside a wide gap, and make the real one narrower still."], "caution": "Some of these results are doubtful; see the notes after them.", "values": {"gap_slope_with_pressure_meV_per_GPa": null, "gap_slope_with_log_volume_eV": null, "least_direct_gap_slope_with_log_volume_eV": null, "hydrostatic_bulk_modulus_GPa": 108}, "structure": {"cell": {"a": 5.861, "b": 7.113, "c": 9.942}, "sites": [["Ba", "4a", 0.0058, 0.0797, 0.4211], ["Nd", "4a", 0.0136, 0.2476, 0.7996], ["Ga", "4a", 0.0134, 0.5347, 0.4172], ["O", "4a", 0.0009, 0.9017, 0.9227], ["O", "4a", 0.1648, 0.7504, 0.4707], ["O", "4a", 0.2436, 0.4469, 0.3036], ["O", "4a", 0.2445, 0.9859, 0.183]], "relaxed_in": "r²SCAN", "starting_structure": "a measured one from the Crystallography Open Database"}, "ground_state": {"method": "r²SCAN", "program": "our DFT code", "energy_above_hull_meV_per_atom": 0, "band_gap_eV": 4.52, "magnetic_order_without_4f_moments": "none"}, "notes_on_the_results": {"notes": ["With 2% less and more volume (steps of 0.02 in ln V), and the shape and atoms relaxed, the pressure changes by +2.24 and −2.08 GPa, which is a bulk modulus of 108 GPa. Each 1% of volume changes a by 0.32%, b by 0.49% and c by 0.19%.", "The r²SCAN gap changes by −18 meV when squeezed and by −43 meV when stretched. Those make no single slope. The squeezed side alone gives a dE/d ln V of 0.89 eV and the stretched side −2.17, and neither counts as a result.", "The least direct gap changes by −14 meV when squeezed and by −48 meV when stretched. Those make no single slope. The squeezed side alone gives a dE/d ln V of 0.71 eV and the stretched side −2.42, and neither counts as a result."]}, "run_times": {"this_property": ["Our DFT code, r²SCAN relaxation in a fixed cell, 6 runs (28 atoms, 90 k-points): from 40 s (3 steps) to 65 s (5 steps) on 16 vCPUs (AMD EPYC), summing to 5.2 min.", "Our DFT code, r²SCAN single point with band energies, 3 runs (28 atoms, 24 k-points, bands at 30 k-points): 16 to 19 s each on 16 vCPUs (AMD EPYC), summing to 54 s.", "Together these used 97 vCPU-minutes."]}}